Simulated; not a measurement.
{"material": "amorphous SiO₂/largely crystalline HfO₂ with an oxide layer of 75% Sn and 25% C", "family": "dipole layers between amorphous silica and largely crystalline hafnia", "design": {"dopant": "C", "codopant": "Sn", "share": 75}, "added_cations_1e14_per_cm2": {"C": 1.81, "Sn": 5.44}, "method": "Learned potentials made this structure. NEP89 quenched the two films, and PET-MAD relaxed them, and then, with every mass set to 25 u, melted the middle of the stack at 5000 K, held it at 3200 K for 4.5 ps, cooled it to 1400 K in 9 ps and then to 100 K, and relaxed it. r²SCAN at 500 eV (PAW, Γ point, dipole correction) then relaxed it for up to 12 steps, towards 0.12 eV/Å. Atoms tagged 0 stayed where the potentials put them, and those tagged 2 moved as one body. The undoped stacks' and crystalline oxides' values were calculated beforehand in the DFT code, with the same PAW files. A threshold shift is the vacuum step of a blank, which is the same stack with a layer of HfO₂, less this stack's. In trials with C alone, no chain of bonds joined the silica to the hafnia in 12 of 16 cells. The shift of such a cell is that of two separate faces with the oxide between them, and not of a bonded gate stack. About half of the carbon was free CO₂.", "check_against_measurements": "This method missed its check: for six elements, differences between mean shifts were 0.32 V off, where 0.25 was allowed and predicting no change gives 0.44. That supports a large change's direction, and not its size. The other quantities are unchecked. No measured shift was compared for C. No measured shift was compared for Sn.", "limits": "There is no silicon channel, gate metal or fixed charge, and the layer was put at the interface by hand. The potentials have no explicit long-range electrostatics. PET-MAD's energies favour large dipoles more than r²SCAN's do, so it probably exaggerates differences between layers. The slab's free faces can set its gap. The melt's height is fixed by an assumed volume for each oxide, which the added thickness mostly repeats.", "note": "This is one small glass. Its step scatters from glass to glass by 0.6 to 1.2 V, depending on the layer, so only the mean of many is a prediction. A state's shares are as the DFT code divides it among the atoms, and another division would give other shares.", "zero_of_the_shifts": "The blank only adds HfO₂ to HfO₂, which should shift nothing, yet its vacuum step lies 0.26 ± 0.05 V from that of the stack with no layer, for an unknown cause. So the zero of these shifts is unsure by about that much, and those from the blank were mostly more negative than the measured ones. This layer's mean shift is negative from the blank and positive from the stack with no layer, so the calculation doesn't show which way it moves a threshold.", "threshold_shift_of_all_cells_V": {"mean": -0.036, "standard_error": 0.083, "cells": 109, "mean_from_the_stack_with_no_layer": 0.243}, "left_out_of_the_mean_because": "the gap was under 0.2 eV", "r2SCAN": {"vacuum_step_hafnia_less_silica_eV": -4.663, "slab_gap_eV": 0.06, "highest_filled_state_shares": {"O": 0.95, "Si": 0.05, "Hf": 0.0, "Sn": 0.0, "C": 0.0}, "lowest_empty_state_shares": {"O": 0.55, "Si": 0.0, "Hf": 0.07, "Sn": 0.37, "C": 0.01}, "threshold_shift_V": 3.143, "largest_force_left_eV_per_angstrom": 0.104, "dopants": {"C": {"effective_coordination_number": 2.48, "oxygen_bond_angstrom": 1.222, "share_of_its_oxygens_on_Si": 0.0, "share_of_its_oxygens_on_Hf": 0.4}, "Sn": {"effective_coordination_number": 4.73, "oxygen_bond_angstrom": 2.015, "share_of_its_oxygens_on_Si": 0.14, "share_of_its_oxygens_on_Hf": 0.68}}, "Si_O_Si_bridges": 47, "oxygens_on_one_Si": 3, "O_O_bonds": 0}, "structure_from_the_learned_potentials": {"cell_angstrom": [10.5, 10.5, 30.0], "elements": "O Si O Si O O O Si O O Si Si O O Si Si O Si O Si O O O O O O Si O O Si Si O Si O O O O O O O O O Si O Si Si Si Si O O O O O O O O Si Si O O O O Si Si O O Si O O O O Si O O Hf O Hf O O O O O O O Hf Hf O Hf O O O O O O O O O O O Hf O Hf O O O Hf Hf O Hf O Hf O O O O Hf O O O O O Hf Hf Hf O Hf O Hf O O O O O Hf Hf O Hf Hf Hf O Hf O Hf O O O O O O O O O O Sn O O O Sn O C O Sn C O O Sn Sn Sn", "tags": "100110101110011100010110001110011100100000011001011110001000101100111110121121111111111222122111222222212111222122212121222111112221211222211122111111111111111111111111", "positions_angstrom": [[6.495, 1.908, 12.175], [8.084, 5.656, 6.754], [2.458, 1.23, 7.95], [1.796, 0.63, 12.156], [4.142, 6.154, 10.071], [4.621, 7.228, 5.659], [2.348, 3.128, 9.996], [8.967, 0.831, 7.339], [4.14, 7.259, 12.366], [6.113, 8.377, 10.867], [2.459, 3.422, 11.622], [7.81, 8.662, 6.956], [7.625, 8.585, 8.589], [8.284, 6.418, 10.788], [3.197, 6.363, 11.385], [6.74, 9.362, 9.751], [8.011, 5.58, 8.383], [2.859, 3.557, 5.921], [8.404, 7.239, 6.427], [7.526, 5.478, 11.891], [5.014, 1.647, 7.397], [8.706, 4.546, 12.552], [9.042, 2.101, 11.466], [6.356, 9.006, 6.324], [0.539, 3.223, 8.119], [4.599, 8.04, 8.123], [5.698, 2.989, 11.195], [9.434, 4.221, 10.056], [6.694, 6.585, 12.77], [5.016, 5.669, 6.073], [3.93, 6.607, 8.549], [7.51, 0.101, 10.49], [1.243, 7.39, 9.388], [2.735, 5.007, 12.077], [9.648, 1.973, 6.39], [4.716, 5.544, 7.651], [1.272, 0.635, 10.601], [10.43, 6.488, 9.107], [6.643, 5.344, 5.989], [5.637, 10.237, 8.912], [2.336, 6.854, 8.307], [2.965, 3.714, 7.533], [6.07, 1.26, 8.544], [6.46, 4.431, 11.257], [5.684, 7.801, 12.337], [10.417, 3.417, 6.6], [4.815, 8.59, 6.593], [9.75, 9.762, 12.642], [9.85, 0.458, 8.633], [9.818, 9.51, 11.033], [8.358, 0.067, 12.929], [3.013, 10.074, 12.417], [1.872, 7.174, 10.878], [3.967, 4.629, 5.326], [7.546, 1.38, 7.897], [0.984, 8.976, 9.198], [7.82, 1.072, 11.767], [3.644, 0.997, 6.808], [3.87, 9.921, 6.378], [9.304, 4.615, 6.369], [4.195, 3.138, 11.628], [1.226, 3.705, 5.618], [9.085, 5.711, 9.572], [9.668, 3.618, 11.548], [8.76, 9.914, 6.551], [3.258, 1.998, 5.562], [0.18, 10.209, 9.826], [5.691, 9.006, 13.44], [5.906, 2.366, 9.703], [2.304, 2.076, 12.594], [0.541, 0.146, 13.075], [2.073, 2.758, 8.485], [0.098, 4.641, 19.491], [3.209, 9.072, 22.852], [8.769, 3.537, 19.061], [8.459, 7.695, 21.035], [1.456, 7.958, 23.137], [1.38, 7.081, 20.822], [8.431, 10.368, 20.879], [4.892, 10.399, 20.667], [9.768, 8.372, 13.476], [7.963, 8.967, 17.177], [5.026, 2.46, 20.989], [6.668, 7.795, 19.122], [3.151, 0.984, 20.662], [3.266, 6.467, 20.449], [3.999, 10.169, 17.909], [10.207, 0.045, 24.24], [8.456, 4.143, 24.666], [4.954, 4.142, 24.674], [6.093, 5.338, 18.648], [8.458, 1.337, 24.615], [1.459, 9.397, 24.664], [3.397, 7.771, 18.834], [9.937, 10.142, 18.839], [3.052, 4.797, 19.258], [10.206, 9.073, 22.851], [8.455, 9.395, 24.666], [4.956, 6.585, 24.616], [3.208, 5.292, 24.242], [10.204, 1.295, 22.656], [3.209, 0.042, 24.243], [1.454, 6.587, 24.609], [8.254, 5.093, 20.43], [1.452, 1.338, 24.613], [10.302, 0.865, 20.587], [8.374, 9.01, 19.365], [8.559, 1.94, 17.331], [6.707, 0.043, 24.242], [3.209, 3.823, 22.851], [8.455, 2.707, 23.14], [8.567, 2.376, 20.941], [6.703, 3.824, 22.853], [3.208, 1.296, 22.66], [4.957, 9.394, 24.67], [9.994, 6.332, 20.458], [6.701, 6.546, 22.66], [1.55, 10.371, 20.605], [6.704, 9.074, 22.85], [1.497, 2.471, 20.956], [10.206, 6.545, 22.656], [8.455, 7.958, 23.14], [6.705, 5.292, 24.244], [7.739, 6.495, 17.458], [4.891, 7.711, 20.963], [2.458, 8.696, 17.088], [8.447, 4.691, 17.554], [4.993, 9.023, 19.226], [1.459, 4.145, 24.666], [3.208, 6.546, 22.659], [4.96, 1.336, 24.618], [4.94, 5.128, 20.878], [8.458, 6.584, 24.61], [4.948, 3.764, 19.312], [6.58, 6.26, 20.536], [10.208, 3.821, 22.851], [4.956, 7.956, 23.141], [1.458, 2.707, 23.139], [10.208, 5.293, 24.239], [6.732, 10.463, 18.889], [6.781, 1.196, 20.619], [3.315, 2.17, 19.035], [4.956, 2.706, 23.143], [6.705, 1.298, 22.658], [3.264, 8.672, 15.378], [1.789, 2.879, 17.043], [9.258, 7.186, 18.734], [10.442, 2.119, 18.893], [6.387, 10.191, 16.134], [3.971, 1.038, 15.108], [2.656, 6.2, 16.631], [3.663, 4.764, 15.12], [9.584, 10.398, 15.612], [1.606, 3.403, 18.989], [8.558, 6.858, 15.756], [6.062, 8.024, 16.599], [0.653, 8.143, 16.686], [10.282, 0.785, 17.183], [6.796, 2.642, 19.126], [3.157, 5.486, 15.852], [5.072, 2.504, 17.246], [3.283, 1.48, 16.889], [6.774, 9.052, 16.617], [1.692, 0.166, 17.074], [0.712, 3.678, 11.885], [6.684, 1.366, 17.316], [9.687, 8.417, 15.416], [4.057, 9.893, 14.048]]}, "structure_after_r2SCAN": {"cell_angstrom": [10.5, 10.5, 30.0], "elements": "O Si O Si O O O Si O O Si Si O O Si Si O Si O Si O O O O O O Si O O Si Si O Si O O O O O O O O O Si O Si Si Si Si O O O O O O O O Si Si O O O O Si Si O O Si O O O O Si O O Hf O Hf O O O O O O O Hf Hf O Hf O O O O O O O O O O O Hf O Hf O O O Hf Hf O Hf O Hf O O O O Hf O O O O O Hf Hf Hf O Hf O Hf O O O O O Hf Hf O Hf Hf Hf O Hf O Hf O O O O O O O O O O Sn O O O Sn O C O Sn C O O Sn Sn Sn", "tags": "100110101110011100010110001110011100100000011001011110001000101100111110121121111111111222122111222222212111222122212121222111112221211222211122111111111111111111111111", "positions_angstrom": [[6.512, 1.87, 12.221], [8.084, 5.656, 6.754], [2.458, 1.23, 7.95], [1.75, 0.576, 12.129], [4.138, 6.145, 10.08], [4.621, 7.228, 5.659], [2.347, 3.101, 10.012], [8.967, 0.831, 7.339], [4.119, 7.262, 12.367], [6.107, 8.296, 10.802], [2.46, 3.361, 11.64], [7.81, 8.662, 6.956], [7.625, 8.585, 8.589], [8.288, 6.368, 10.794], [3.17, 6.322, 11.37], [6.73, 9.346, 9.729], [8.011, 5.58, 8.383], [2.859, 3.557, 5.921], [8.404, 7.239, 6.427], [7.539, 5.399, 11.867], [5.014, 1.647, 7.397], [8.72, 4.5, 12.565], [9.053, 2.061, 11.487], [6.356, 9.006, 6.324], [0.539, 3.223, 8.119], [4.599, 8.04, 8.123], [5.686, 2.925, 11.227], [9.438, 4.198, 10.066], [6.696, 6.504, 12.758], [5.016, 5.669, 6.073], [3.93, 6.607, 8.549], [7.487, 0.047, 10.537], [1.241, 7.389, 9.377], [2.763, 4.969, 12.103], [9.648, 1.973, 6.39], [4.716, 5.544, 7.651], [1.188, 0.662, 10.607], [10.43, 6.488, 9.107], [6.643, 5.344, 5.989], [5.637, 10.237, 8.912], [2.336, 6.854, 8.307], [2.965, 3.714, 7.533], [6.07, 1.26, 8.544], [6.451, 4.369, 11.278], [5.723, 7.707, 12.255], [10.417, 3.417, 6.6], [4.815, 8.59, 6.593], [9.731, 9.673, 12.591], [9.85, 0.458, 8.633], [9.787, 9.492, 10.988], [8.385, 0.021, 12.95], [2.944, 9.958, 12.215], [1.85, 7.142, 10.883], [3.967, 4.629, 5.326], [7.546, 1.38, 7.897], [0.984, 8.976, 9.198], [7.828, 1.035, 11.783], [3.644, 0.997, 6.808], [3.87, 9.921, 6.378], [9.304, 4.615, 6.369], [4.189, 3.06, 11.676], [1.226, 3.705, 5.618], [9.095, 5.688, 9.559], [9.689, 3.578, 11.546], [8.76, 9.914, 6.551], [3.258, 1.998, 5.562], [0.161, 10.202, 9.798], [5.719, 8.903, 13.373], [5.908, 2.322, 9.74], [2.274, 1.992, 12.623], [0.555, -0.021, 13.1], [2.073, 2.758, 8.485], [-0.179, 3.957, 19.293], [2.929, 8.339, 22.653], [8.466, 2.858, 18.83], [8.184, 6.996, 20.831], [1.177, 7.225, 22.938], [1.112, 6.381, 20.645], [8.147, 9.666, 20.687], [4.615, 9.699, 20.511], [9.714, 8.149, 13.208], [7.707, 8.263, 16.997], [4.734, 1.752, 20.8], [6.398, 7.103, 18.89], [2.872, 0.272, 20.454], [2.995, 5.782, 20.228], [3.736, 9.504, 17.781], [9.927, -0.688, 24.041], [8.176, 3.41, 24.467], [4.675, 3.409, 24.475], [5.838, 4.613, 18.487], [8.179, 0.604, 24.416], [1.179, 8.664, 24.465], [3.16, 7.078, 18.632], [9.672, 9.462, 18.649], [2.767, 4.119, 19.057], [9.926, 8.34, 22.652], [8.176, 8.662, 24.467], [4.676, 5.852, 24.418], [2.928, 4.559, 24.043], [9.924, 0.562, 22.457], [2.929, -0.691, 24.044], [1.174, 5.853, 24.41], [7.994, 4.402, 20.24], [1.173, 0.605, 24.414], [10.013, 0.177, 20.382], [8.107, 8.321, 19.151], [8.244, 1.228, 17.184], [6.427, -0.69, 24.044], [2.929, 3.09, 22.652], [8.175, 1.974, 22.941], [8.304, 1.672, 20.755], [6.423, 3.09, 22.654], [2.929, 0.563, 22.461], [4.677, 8.66, 24.471], [9.718, 5.639, 20.242], [6.422, 5.813, 22.462], [1.259, 9.678, 20.447], [6.424, 8.341, 22.651], [1.208, 1.771, 20.765], [9.926, 5.812, 22.457], [8.176, 7.225, 22.941], [6.425, 4.558, 24.045], [7.593, 5.855, 17.13], [4.63, 7.01, 20.771], [2.294, 8.049, 16.829], [8.206, 4.02, 17.33], [4.737, 8.338, 19.061], [1.18, 3.411, 24.467], [2.928, 5.813, 22.46], [4.68, 0.603, 24.42], [4.663, 4.439, 20.694], [8.178, 5.851, 24.411], [4.678, 3.066, 19.127], [6.309, 5.556, 20.293], [9.928, 3.088, 22.652], [4.677, 7.222, 22.942], [1.178, 1.974, 22.94], [9.928, 4.559, 24.04], [6.452, 9.777, 18.703], [6.512, 0.498, 20.42], [3.005, 1.49, 18.855], [4.676, 1.972, 22.944], [6.425, 0.564, 22.46], [3.078, 8.213, 15.133], [1.514, 2.23, 16.852], [9.024, 6.511, 18.523], [10.16, 1.452, 18.69], [6.068, 9.445, 16.006], [3.857, 0.475, 15.022], [2.794, 5.662, 16.229], [4.001, 4.197, 14.891], [9.327, 9.706, 15.483], [1.322, 2.731, 18.786], [8.508, 6.234, 15.505], [5.919, 7.226, 16.258], [0.532, 7.42, 16.387], [10.024, 0.132, 17.001], [6.526, 1.958, 18.971], [3.395, 4.941, 15.526], [4.806, 1.841, 17.151], [2.998, 0.837, 16.712], [6.545, 8.309, 16.396], [1.436, -0.501, 16.925], [0.72, 3.653, 11.921], [6.373, 0.651, 17.085], [9.624, 7.781, 15.083], [3.89, 9.417, 13.792]]}, "run_times": ["melt and quench of 2 cells with the learned potential PET-MAD, 64 runs (168 atoms): 2,251 to 5,944 s each on 4 vCPUs (AMD EPYC, Intel Xeon).", "r²SCAN relaxation, 119 runs (168 atoms): 182 to 920 s each on 16 vCPUs (AMD EPYC, Intel Xeon).", "HSE06 single point, 4 runs (168 atoms): 528 to 928 s each on 16 vCPUs (AMD EPYC, Intel Xeon)."]}